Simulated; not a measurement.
{"formula": "Ca2Rh5GaP2", "space_group": "P4/mbm", "property": "electric field gradients and quadrupole couplings", "method": {"name": "r²SCAN", "program": "dft", "known_error": "In our tests on 74 crystals, 83 quadrupole couplings of various elements lay typically 10% from the measured ones, and within 25% four times in five, though small ones can be far off."}, "notes": ["The gradients are for atoms at rest. Vzz is the tensor's principal value of largest size. A coupling is the size of eQVzz/h, for the isotope's tabulated quadrupole moment Q (Stone, IAEA, INDC(NDS)-0833, 2021). A site's number counts its element's sites in the structure's order."], "caution": "Some of these results are doubtful; see the notes after them.", "values": {"sites": {"Ca": {"Vzz_1e21_V_per_m2": -2.07, "asymmetry": 0.78, "isotope": "43Ca", "quadrupole_coupling_size_MHz": 2.04, "highest_NQR_line_MHz": 0.408}, "Rh1": {"Vzz_1e21_V_per_m2": -1.56, "asymmetry": 0.42}, "Rh2": {"Vzz_1e21_V_per_m2": 1.38, "asymmetry": 0.73}, "Ga": {"Vzz_1e21_V_per_m2": 2.53, "asymmetry": 0.0, "Vzz_axis": "along c", "isotope": "69Ga", "quadrupole_coupling_size_MHz": 10.5, "highest_NQR_line_MHz": 5.23}, "P": {"Vzz_1e21_V_per_m2": -1.0, "asymmetry": 0.15}}}, "structure": {"cell": {"a": 9.65, "c": 3.357}, "sites": [["Ca", "4g", 0.1733, 0.6733, 0], ["Rh", "2c", 0, 0.5, 0.5], ["Rh", "8j", 0.0699, 0.2141, 0.5], ["Ga", "2a", 0, 0, 0], ["P", "4g", 0.3737, 0.8737, 0]], "relaxed_in": "r²SCAN", "starting_structure": "a calculated one from the Alexandria database"}, "ground_state": {"method": "r²SCAN", "program": "dft", "energy_above_hull_meV_per_atom": 36, "magnetic_order": "none"}, "notes_on_the_results": {"notes": ["By Löwdin's projections, Ga's p orbital along the axis of Vzz holds 0.73 electrons, and the two across it 0.83 each on average. These counts move charge from anions to cations, so they compare only between sites with like neighbours, and to about 0.03 electron. In our tests an imbalance of under 0.2 electron followed the gradient poorly.", "At Ca, Rh1, Rh2 and P, a coarser mesh of k-points may change the gradient by up to a quarter, or by 0.04 × 10²¹ V/m² where it is small."]}, "run_times": {"this_property": ["r²SCAN single point with electric field gradients, 2 runs (20 atoms): 8 s (288 k-points) and 33 s (600 k-points) on 16 vCPUs.", "r²SCAN single point (20 atoms, 288 k-points): 12 s on 16 vCPUs (AMD EPYC).", "Together these used 14 vCPU-minutes."]}}